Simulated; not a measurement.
{"material": "amorphous Hf₈₂Sc₁₃Mg₅ oxide", "family": "amorphous high-κ oxides", "design": {"base": "Hf", "second": "Sc", "second_percent": 13, "third": "Mg", "third_percent": 5, "fourth": null, "fourth_percent": 0, "nitrogen": 0}, "nominal_atomic_percent": {"Hf": 28.42, "Mg": 1.73, "O": 65.34, "Sc": 4.51}, "method": "One cell of this glass, which learned potentials quenched from the melt and DFT then relaxed. One cell's values scatter about the glass's. Springs kept the hot anions from pairing. So fast a quench leaves more disorder than a real glass has, and the composition may really crystallise or unmix. VASP then calculated the cells in r²SCAN+rVV10 at one k-point, without spin. A cell counts as relaxed if no force is over 0.15 eV/Å. A learned potential proposes how the ions follow a strain or a field, and directions in which it slides are pinned. That can leave one cell's modulus a fifth too high. The moduli are Voigt's averages, an upper bound. Neighbours are counted within 1.32 times the cation's usual distance to its three nearest anions, and their means are over the cations. The mean bond length averages each kind of bond's median. The formation energy is from the elements' crystals and molecules, whose runs had their own cutoff and k-meshes, with no correction. The electrons' responses are plain r²SCAN's. The spectrum is of independent electrons on a finer mesh, with the empty bands raised by HSE06's shift. Tauc's line is fitted where α is 30,000 to 200,000 per cm, and no gap is given where it ends well below the cells' lowest transitions. The index is at 633 nm, from ε∞ in a finite field, with that spectrum's dispersion.", "check_against_measurements": {"summary": "Against measurements on dense films and bulk glasses of oxides and oxynitrides, this method's mean error, and its root-mean-square error in a change, were: density 1% low and 5% (45 cases); Young's modulus 18% low and 21% (29 cases); index 1% high and 3% (34 cases); dielectric constant κ 3% low and 37% (76 cases); Tauc gap 13% low and 23% (31 cases, and 1 with no value). Over amorphous materials of all sorts, they were 1% high and 2% for 50 bond lengths, and 1% high and 13% for 53 coordination numbers. No formation energy or thermal conductivity was compared.", "properties": {"density": {"bar": "met", "least_change_taken_as_resolved": "12%"}, "Young's modulus": {"bar": "missed, with an error in a change of 21% (23% among films), against a bar of 11% and 64% for predicting no change", "least_change_taken_as_resolved": "26%"}, "refractive index": {"bar": "missed, with an error in a change of 4.1% among films, against a bar of 3.5% and 19% for predicting no change", "least_change_taken_as_resolved": "7%"}, "dielectric constant κ": {"bar": "missed, with an error in a change of 37% (45% among films), against a bar of 15% and 90% for predicting no change", "least_change_taken_as_resolved": "57%"}, "Tauc gap": {"bar": "missed, with an error in a change of 23%, against a bar of 9% and 39% for predicting no change", "least_change_taken_as_resolved": "26%"}, "mean bond length": {"bar": "missed, with an error in a change of 2.7% among films, against a bar of 2% and 22% for predicting no change", "least_change_taken_as_resolved": "4%"}, "mean coordination number": {"bar": "missed, with an error in a change of 13% (15% among films), against a bar of 10% and 69% for predicting no change", "least_change_taken_as_resolved": "17%"}}}, "atoms_in_the_cell": {"Hf": 28, "Mg": 2, "O": 64, "Sc": 4}, "density_g_per_cm3": 9.03, "youngs_modulus_gpa": 169.574, "mean_coordination": 6.441, "mean_bond_length_angstrom": 2.106, "formation_energy_ev_per_atom": -3.738, "bulk_modulus_gpa": 141.084, "shear_modulus_gpa": 65.237, "failures": [], "structure_from_the_learned_potential": {"cubic_cell_side_angstrom": 10.492, "positions_angstrom": {"Hf": [[2.379, 0.402, 9.759], [2.3, 2.275, 2.476], [9.795, 0.099, 0.597], [0.325, 4.829, 3.843], [6.768, 0.006, 6.606], [4.207, 5.269, 7.552], [2.055, 7.971, 8.956], [4.787, 2.415, 8.193], [8.989, 2.786, 6.263], [8.338, 8.471, 9.186], [5.242, 7.485, 5.274], [8.765, 2.856, 2.261], [8.924, 7.686, 5.754], [2.637, 5.072, 10.388], [8.674, 6.276, 1.444], [1.733, 7.32, 5.368], [3.793, 4.442, 4.325], [1.138, 7.922, 1.666], [10.451, 10.149, 3.946], [5.797, 10.429, 0.193], [5.344, 7.235, 1.916], [7.089, 4.757, 4.419], [5.592, 4.111, 0.833], [1.746, 2.486, 6.384], [3.25, 9.605, 3.419], [10.317, 10.427, 7.189], [7.406, 5.318, 8.178], [0.022, 3.311, 9.955]], "Mg": [[0.029, 5.4, 7.482], [7.72, 2.465, 9.241]], "O": [[8.45, 9.268, 7.029], [8.725, 4.948, 3.211], [6.751, 0.286, 4.674], [0.868, 1.458, 0.042], [6.882, 4.207, 9.804], [9.445, 7.458, 0.037], [2.19, 3.121, 4.319], [0.185, 1.938, 7.667], [2.105, 5.77, 3.974], [6.594, 9.648, 8.809], [1.335, 9.292, 0.036], [10.353, 6.363, 5.236], [3.898, 1.017, 3.455], [4.997, 1.023, 6.785], [9.1, 0.83, 2.586], [5.786, 6.465, 7.231], [0.072, 6.342, 2.366], [1.406, 6.948, 7.369], [3.178, 8.204, 1.975], [3.283, 8.749, 5.332], [5.212, 5.896, 3.772], [9.399, 4.395, 0.74], [5.414, 8.94, 6.663], [5.285, 8.48, 0.34], [9.671, 10.074, 9.096], [7.761, 1.624, 7.4], [5.52, 3.481, 4.732], [1.584, 6.755, 0.022], [5.923, 1.735, 9.651], [7.209, 6.869, 5.05], [0.23, 3.059, 2.84], [1.745, 3.644, 0.878], [3.647, 6.236, 5.833], [4.075, 3.987, 9.424], [3.691, 9.315, 8.816], [5.183, 8.594, 3.549], [10.09, 9.187, 2.038], [8.906, 1.988, 0.232], [0.242, 3.907, 5.875], [8.145, 2.859, 4.382], [1.383, 8.542, 3.697], [0.266, 8.916, 5.833], [6.163, 0.396, 2.053], [9.095, 3.918, 8.379], [6.98, 6.946, 9.393], [6.713, 3.036, 2.151], [4.226, 5.697, 1.005], [6.669, 5.589, 1.522], [2.016, 0.67, 5.723], [8.788, 9.011, 4.254], [3.372, 3.708, 6.528], [1.566, 9.762, 7.957], [7.375, 7.742, 2.185], [7.956, 4.628, 6.207], [1.563, 0.4, 2.764], [3.649, 6.648, 8.913], [9.822, 0.99, 5.434], [5.797, 3.992, 7.509], [4.003, 3.498, 2.456], [8.952, 6.767, 7.706], [7.9, 9.799, 0.475], [3.814, 0.723, 0.506], [2.875, 1.621, 8.16], [1.258, 4.509, 8.863]], "Sc": [[5.345, 8.018, 8.734], [7.594, 9.651, 2.758], [3.422, 10.195, 6.845], [5.78, 1.711, 3.583]]}}, "structure_relaxed_by_dft": {"cubic_cell_side_angstrom": 10.475, "positions_angstrom": {"Hf": [[2.379, 0.403, 9.749], [2.281, 2.271, 2.444], [9.798, 0.084, 0.598], [0.329, 4.817, 3.831], [6.755, 10.467, 6.634], [4.184, 5.263, 7.538], [2.039, 7.967, 8.958], [4.779, 2.422, 8.169], [8.947, 2.796, 6.237], [8.329, 8.452, 9.171], [5.222, 7.477, 5.267], [8.746, 2.838, 2.247], [8.915, 7.671, 5.74], [2.635, 5.074, 10.366], [8.664, 6.242, 1.423], [1.731, 7.313, 5.355], [3.775, 4.419, 4.299], [1.122, 7.912, 1.668], [10.447, 10.155, 3.954], [5.799, 10.418, 0.205], [5.339, 7.212, 1.914], [7.059, 4.77, 4.365], [5.575, 4.087, 0.828], [1.731, 2.48, 6.376], [3.256, 9.596, 3.405], [10.303, 10.416, 7.182], [7.388, 5.311, 8.147], [0.038, 3.289, 9.913]], "Mg": [[0.029, 5.395, 7.46], [7.711, 2.478, 9.233]], "O": [[8.438, 9.251, 7.016], [8.722, 4.916, 3.19], [6.757, 0.247, 4.695], [0.882, 1.461, 0.075], [6.87, 4.216, 9.78], [9.456, 7.462, 0.044], [2.173, 3.109, 4.308], [0.189, 1.942, 7.695], [2.104, 5.764, 3.952], [6.586, 9.642, 8.796], [1.32, 9.291, 0.055], [10.341, 6.343, 5.223], [3.899, 1.027, 3.468], [4.988, 1.018, 6.774], [9.102, 0.827, 2.59], [5.768, 6.463, 7.228], [0.063, 6.325, 2.359], [1.403, 6.947, 7.363], [3.168, 8.191, 1.959], [3.285, 8.73, 5.319], [5.188, 5.895, 3.768], [9.37, 4.383, 0.703], [5.382, 8.922, 6.678], [5.289, 8.47, 0.343], [9.67, 10.04, 9.081], [7.752, 1.621, 7.402], [5.506, 3.485, 4.712], [1.578, 6.747, 0.03], [5.909, 1.748, 9.647], [7.19, 6.873, 5.032], [0.231, 3.046, 2.811], [1.728, 3.65, 0.859], [3.63, 6.224, 5.821], [4.064, 3.983, 9.396], [3.689, 9.317, 8.831], [5.169, 8.578, 3.538], [10.055, 9.168, 2.054], [8.907, 1.974, 0.223], [0.229, 3.893, 5.859], [8.093, 2.845, 4.358], [1.382, 8.538, 3.692], [0.271, 8.896, 5.841], [6.166, 0.375, 2.071], [9.075, 3.92, 8.34], [6.972, 6.932, 9.398], [6.694, 3.001, 2.131], [4.228, 5.69, 0.989], [6.657, 5.544, 1.573], [1.98, 0.649, 5.717], [8.799, 8.998, 4.254], [3.364, 3.686, 6.528], [1.571, 9.754, 7.963], [7.372, 7.714, 2.166], [7.93, 4.635, 6.167], [1.564, 0.395, 2.747], [3.632, 6.647, 8.903], [9.813, 1.015, 5.438], [5.791, 3.995, 7.481], [3.972, 3.511, 2.424], [8.938, 6.766, 7.692], [7.892, 9.788, 0.476], [3.807, 0.739, 0.532], [2.872, 1.611, 8.146], [1.273, 4.504, 8.821]], "Sc": [[5.33, 8.003, 8.729], [7.616, 9.612, 2.744], [3.42, 10.172, 6.839], [5.806, 1.678, 3.609]]}}, "run_times": ["melt and quench on the learned potential PET-MAD-S 1.6 (with VASP's single points, to correct its pressure), 6 runs (98 to 101 atoms): 6,081 to 11,548 s each on 4 vCPUs (AMD EPYC, Intel Xeon).", "r²SCAN+rVV10 relaxation in VASP, 6 runs (98 to 101 atoms): 305 to 1,332 s each on 16 vCPUs (AMD EPYC, Intel Xeon).", "r²SCAN response to a field in VASP, 4 runs (98 to 101 atoms): 1,447 to 3,135 s each on 16 vCPUs (AMD EPYC).", "r²SCAN+rVV10 force constants in VASP, 4 runs (98 to 101 atoms): 906 to 1,687 s each on 16 vCPUs (AMD EPYC, Intel Xeon).", "r²SCAN+rVV10 elastic constants in VASP, 5 runs (98 to 101 atoms): 1,322 to 1,988 s each on 16 vCPUs (AMD EPYC, Intel Xeon).", "HSE06 levels in VASP, 4 runs (98 to 101 atoms): 251 to 564 s each on 16 vCPUs (AMD EPYC, Intel Xeon).", "r²SCAN optical spectrum in VASP, 4 runs (98 to 101 atoms): 690 to 1,319 s each on 16 vCPUs (AMD EPYC, Intel Xeon).", "r²SCAN+rVV10 elastic constants in VASP, with no result: 1,731 s on 16 vCPUs (AMD EPYC)."]}